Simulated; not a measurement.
{"formula": "CeCrOS2", "space_group": "C2/m", "property": "dielectric response", "method": {"name": "PBEsol+U (U = 4 eV on Ce and 2.8 eV on Cr) perturbation theory, at 0 K", "program": "dft", "known_error": "In our tests of PBEsol on magnetic insulators, nearly all with a U, the electronic permittivity was typically 17% above the measured one (17 crystals, whose mean errors ran from 5 to 40%), and the static one typically 15% off, mostly too high, and at worst by about 43% (19, many measured at room temperature)."}, "notes": ["HSE06, or a U, can also open a gap in a crystal that is really a metal, and an insulator's response then doesn't apply to it.", "The remaining notes are on the crystal's structure and ground state.", "r²SCAN leaves the 4f electron of trivalent Ce at the Fermi level, which can make an insulator a metal. A partly filled 4f shell has several states in r²SCAN, and a calculation can end in one that is up to 0.1 eV per atom above the lowest.", "r²SCAN can give a metal moments that are too large, or that the real one lacks, and can choose the wrong order."], "caution": "Some of these results are doubtful; see the notes after them.", "structure": {"cell": {"a": 11.467, "b": 3.722, "c": 7.96, "beta": 90.09}, "sites": [["Ce", "4i", 0.2326, 0, 0.7064], ["Cr", "2a", 0, 0, 0], ["Cr", "2d", 0, 0.5, 0.5], ["O", "4i", 0.333, 0, 0.4398], ["S", "4i", 0.0425, 0, 0.3022], ["S", "4i", 0.3644, 0, 0.0297]], "relaxed_in": "r²SCAN", "starting_structure": "a measured one from the Crystallography Open Database"}, "values": {"static_permittivity": null, "electronic_permittivity": null, "ionic_permittivity": null, "refractive_index": null, "principal_refractive_indices": null, "birefringence": null, "reflectance_below_the_gap": null, "electronic_polarisability_Å3_per_formula_unit": null, "static_permittivity_tensor": null, "electronic_permittivity_tensor": null, "born_charges_e": null, "infrared_active_frequencies_cm-1": null, "permittivity_that_each_adds": null, "other_optical_frequencies_cm-1": null, "highest_polar_longitudinal_frequency_cm-1": null}, "ground_state": {"method": "r²SCAN", "program": "dft", "energy_above_hull_meV_per_atom": 0, "magnetic_order": "ferromagnetic", "kind_of_order_is_decided_in_this_method": false}, "notes_on_the_results": {"notes": ["No permittivity is given. In r²SCAN the gap is under 0.3 eV, so the crystal was relaxed again in PBEsol+U, with a U of 4 eV on Ce and 2.8 eV on Cr. These results are for that crystal, and the structure that is given is the one from which it began. The new cell is 1.2% smaller, and its gap on the k-mesh is 0.03 eV. In PBEsol+U the crystal has no gap, so it screens a steady field completely.", "The crystal has no gap in r²SCAN, and a separate run found one of 0.98 eV in HSE06. That gap is from a start with the d or f orbitals filled another way, which ends 8 meV per atom below the usual start, with no atom moved. A run from such a start needn't keep the magnetic order.", "The remaining notes are on the crystal's structure and ground state.", "The magnetic order is undecided, since the runs disagree on how the lowest states rank.", "The ground state's bands, in r²SCAN, touch or overlap only slightly, and that functional can close a real gap."]}, "run_times": {"this_property": ["r²SCAN+U single point, 12 runs (10 atoms, spin-polarised): from 22 s (30 k-points, light settings) to 1.8 min (48 k-points) on 4 vCPUs (AMD EPYC), summing to 10 min.", "r²SCAN+U single point, 2 runs (10 atoms, 240 k-points, spin-polarised): 59 to 63 s each on 16 vCPUs (AMD EPYC).", "r²SCAN+U search for the lowest filling of the orbitals, 2 runs (10 atoms, spin-polarised, light settings): 25 s (16 k-points) and 75 s (24 k-points) on 4 vCPUs (AMD EPYC).", "r²SCAN+U relaxation (10 atoms, 240 k-points, spin-polarised, 6 steps): 3.2 min on 16 vCPUs (AMD EPYC).", "PBEsol+U single point, 12 runs (10 atoms, spin-polarised): from 12 s (30 k-points, light settings) to 70 s (48 k-points) on 4 vCPUs (AMD EPYC), summing to 5.3 min.", "PBEsol+U single point (10 atoms, 588 k-points, spin-polarised): 48 s on 16 vCPUs (AMD EPYC).", "PBEsol+U search for the lowest filling of the orbitals, 2 runs (10 atoms, 24 k-points, spin-polarised, light settings): 12 to 38 s each on 4 vCPUs (AMD EPYC).", "PBEsol+U relaxation (10 atoms, 240 k-points, spin-polarised, 6 steps): 1.8 min on 16 vCPUs (AMD EPYC).", "PBEsol+U single point with band energies, 4 runs (10 atoms, 588 k-points, spin-polarised): from 46 s (bands at 11 k-points) to 61 s (bands at 357 k-points) on 16 vCPUs (AMD EPYC), summing to 3.5 min.", "Together these used 4.2 vCPU-hours."]}}